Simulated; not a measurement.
{"formula": "Ca2BiMnO6", "space_group": "C2/m", "property": "refractive index and optical absorption", "method": {"name": "r²SCAN+U by independent particles, moved to HSE06's gap, without excitons, local fields, phonons or spin–orbit coupling", "program": "dft", "known_error": "We have no test on magnets, and in our tests on 54 other crystals with direct gaps over 1.2 eV, it missed the refractive index measured below the gap by 3% on average."}, "notes": ["In a magnet one shift for all transitions is crude, and those within an ion's own shell, which colour many such crystals, are missing. With Bi, spin–orbit coupling could lower the edge by anything from almost nothing to about 1.2 eV, and no value from this spectrum is corrected for that. If p, d or f levels of Bi form a band edge, spin–orbit coupling mixes them, which can brighten a weak or forbidden transition, though not one that parity forbids, and can shrink the spread between polarisations.", "Spin–orbit coupling, which is left out, may change the gap and this spectrum.", "The onsets share the error of HSE06's gap. In our tests on 44 magnetic insulators of 3d metals, HSE06 missed the measured gap, mostly an edge of absorption, by 0.7 eV on average, and was usually too wide.", "The remaining notes are on the crystal's structure and ground state.", "In our tests on oxides, the gap in r²SCAN with a U missed measured ones by 0.5 eV on average, and was about as often too wide as too narrow.", "r²SCAN+U can choose the wrong magnetic order, or give one to a crystal that really has none."], "caution": "Some of these results are doubtful; see the notes after them.", "structure": {"cell": {"a": 9.705, "b": 5.527, "c": 5.527, "beta": 121.73}, "sites": [["Ca", "4i", 0.244, 0, 0.7151], ["Bi", "2a", 0, 0, 0], ["Mn", "2d", 0, 0.5, 0.5], ["O", "4i", 0.2418, 0, 0.1314], ["O", "8j", 0.0644, 0.2594, 0.3277]], "relaxed_in": "r²SCAN+U (U = 1.7 eV on Mn)", "starting_structure": "a calculated one from the Alexandria database"}, "values": {"refractive_index_at_long_wavelengths": 2.29, "electronic_permittivity": 5.24, "refractive_index_at_589_nm": 2.53, "refractive_index_at_589_nm_by_polarisation": {"along b": 2.36, "along c": 2.41, "perpendicular to the bc plane": 2.8}, "birefringence_at_long_wavelengths": 0.214, "birefringence_at_589_nm": 0.437, "abbe_number": null, "onset_of_direct_absorption_at_1_per_μm_eV": 2.43, "onset_above_band_gap_eV": 0.75, "onset_of_direct_absorption_at_10_per_μm_eV": 2.84, "direct_absorption_at_589_nm_per_μm": 0.26, "efficiency_of_an_ideal_solar_cell_0.5_μm_thick_by_direct_absorption_percent": 11.9}, "ground_state": {"method": "r²SCAN+U", "program": "dft", "energy_above_hull_meV_per_atom": 80, "magnetic_order": "antiferromagnetic"}, "notes_on_the_results": {"notes": ["Every transition is moved up by 0.90 eV, which makes the least direct gap 1.82 eV, as in HSE06. The band gap in HSE06 is 1.68 eV, and without phonons nothing is absorbed between the two.", "The transition across r²SCAN+U's least direct gap is forbidden or nearly so: its Kane energy 2|p|²/m is under 0.01 eV. No transition at that point up to 3.0 eV higher has a mean Kane energy of 1 eV.", "Direct absorption that is under 1 per μm, but can still matter in a thick piece, begins at the least direct gap of 1.82 eV.", "Some polarisation reaches 1 per μm at 2.41 eV, and at 2.65 eV all of them do, a spread of 0.24 eV. The first polarisation lies at 57° from c and the last along b, 90° apart.", "Up to 9 eV, the mean ε₂, smoothed by 0.1 eV, has peaks of 4.6 at 3.2 eV, 4.3 at 4.0 eV and 3.6 at 7.2 eV.", "Light of 589 nm lies above the direct gap, so the index there is the real part of a complex one, which we haven't tested and which can change fast with the wavelength. The mean index rises by 0.3279 from 656 to 486 nm, for an Abbe number of 4.7, which doesn't count, since the crystal absorbs at or near those wavelengths.", "Sunlight (AM1.5G) offers 23.2 mA/cm² above the band gap of 1.68 eV, of which a film 500 nm thick on a mirror, with no reflection at its front, absorbs 9.6 by direct transitions. With only the radiative loss of a perfect absorber with that gap, a film's efficiency would be 11.9%.", "The remaining notes are on the crystal's structure and ground state.", "Another structure of this formula, one from OQMD in space group Cmc2_1, lies 36 meV per atom below the crystal."]}, "run_times": {"this_property": ["HSE06 single point with band energies (20 atoms, 36 k-points, bands at 7 k-points, spin-polarised): 30 s on 16 vCPUs (AMD EPYC).", "r²SCAN+U single point with independent-particle optics (20 atoms, 150 k-points, 75-point k-mesh for the optics, 173 bands, k·p interpolation between the k-points, spin-polarised): 72 s on 16 vCPUs (AMD EPYC).", "r²SCAN+U single point with independent-particle optics (20 atoms, 150 k-points, 1 k-point for the optics, 56 empty bands, spin-polarised): 32 s on 16 vCPUs (AMD EPYC).", "Together these used 36 vCPU-minutes."]}}